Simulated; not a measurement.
{"formula": "BSe", "space_group": "R3m", "property": "relaxed structure and formation energy", "method": {"name": "r²SCAN+rVV10", "program": "dft", "known_error": "On layered crystals in our tests, it missed measured formation enthalpies by 0.08 eV per atom and volumes by 1.9% on average. Its competing phases and elements may have used any of our builds. Put on one zero, their energies agreed within 0.13 meV per atom in nine of ten, but about one magnetic run in fifty ended in another state."}, "notes": ["The hull is built from a list of measured and predicted phases of these elements, in the same method. Most of those were relaxed by a learned potential and then loosely by DFT, which in a few left the potential's cell as it was.", "A label such as B1 counts that element's sites, in the structure's order.", "The gap in r²SCAN+rVV10 is typically 20 to 30% too narrow, by our tests."], "values": {"formation_energy_eV_per_atom": -0.208, "energy_above_hull_meV_per_atom": 30, "cohesive_energy_eV_per_atom": 4.71, "band_gap_eV": 2.03, "gap_is_direct": false, "least_direct_gap_eV": 3.25, "density_g_per_cm3": 4.58, "volume_Å3_per_atom": 16.28, "magnetic_order": "none", "dimensions_of_bonding": 2, "is_polar": true, "nearest_neighbours_Å": {"B–B": 1.71, "B–Se": 2.09}, "neighbours": {"B1": "1 B at 1.71 Å and 3 Se at 2.09 Å", "B2": "1 B at 1.71 Å and 3 Se at 2.09 Å", "Se1": "3 B at 2.09 Å", "Se2": "3 B at 2.09 Å"}, "lowest_mixture_of_other_formulas": [{"formula": "BSe2", "space_group": "P2_1/c", "share_of_atoms": 0.545, "formation_energy_eV_per_atom": -0.17, "structure_is_from": "the Materials Project"}, {"formula": "B7Se3", "space_group": "C2/m", "share_of_atoms": 0.455, "formation_energy_eV_per_atom": -0.203, "structure_is_from": "our own calculations"}], "energy_above_that_mixture_meV_per_atom": -23}, "structure": {"cell": {"a": 3.237, "c": 21.529}, "sites": [["B", "3a", 0, 0, 0], ["B", "3a", 0, 0, 0.0794], ["Se", "3a", 0, 0, 0.2898], ["Se", "3a", 0, 0, 0.4562]], "relaxed_in": "r²SCAN+rVV10", "before_relaxation": {"source": "a calculated one from the Alexandria database", "space_group": "Cm", "cell": {"a": 5.641, "b": 3.257, "c": 8.428, "beta": 103.7}, "sites": [["B", "2a", 0, 0, 0], ["B", "2a", 0.074, 0, 0.2091], ["Se", "2a", 0.2924, 0, 0.8845], ["Se", "2a", 0.4483, 0, 0.3247]]}}, "notes_on_the_results": {"notes": ["DFT reaches this structure both by itself and after a learned potential has taken the relaxation's first steps. No distortion of lower symmetry was looked for, except any that an order of spins or orbitals brings, so the crystal may be unstable against one.", "The crystal's relaxation began in space group Cm with 4 atoms in the primitive cell, and ended within 0.03 Å of the higher symmetry of space group R3m.", "Through its 3 Se, each B shares corners with 6 B (B–Se–B 101°).", "The strongest bonds, judged by their lengths, form layers, and the shortest contact between those is Se–Se at 4.05 Å.", "The formation energy is relative to α-rhombohedral B and trigonal Se.", "The crystal lies 30 meV per atom above another structure of this formula, one from our own calculations in space group C2/m. That structure has a formation energy of −0.238 eV per atom and 16.6 Å³ per atom, and is listed with 12 atoms in its primitive cell. On its own mesh of k-points, that structure's gap is 2.4 eV in r²SCAN+rVV10.", "No moments survive from a start with parallel spins.", "The band gap is indirect, from the zone-boundary point k = (0, 0, 1.5) to a point near k = (0.33, 0, 0). The least direct gap lies at a point near k = (0.12, 0, 1.5). Here k is in the reciprocal axes of the conventional cell."]}, "run_times": {"relaxation_and_ground_state": ["The learned potential PET-MAD, first guess at the structure, which DFT may not use (4 atoms): 13 s on 4 vCPUs (AMD EPYC).", "r²SCAN+rVV10 single point, 2 runs (4 atoms, spin-polarised): 8 s (120 k-points) and 10 s (147 k-points) on 4 vCPUs (AMD EPYC).", "r²SCAN+rVV10 relaxation, 3 runs (4 atoms): from 7 s (72 k-points, 7 steps) to 14 s (147 k-points, 8 steps) on 4 vCPUs (AMD EPYC), summing to 30 s.", "r²SCAN+rVV10 relaxation (4 atoms, 576 k-points, 5 steps): 10 s on 16 vCPUs (AMD EPYC).", "r²SCAN+rVV10 single point with band energies, 3 runs (4 atoms, 147 k-points): from 7 s (bands at 30 k-points) to 12 s (bands at 234 k-points) on 4 vCPUs (AMD EPYC), summing to 27 s.", "Together these used 8.5 vCPU-minutes."]}}